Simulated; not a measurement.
{"formula": "CaTaO2N", "space_group": "Pmc2_1", "property": "a U for most anions' p and metals' d shells, and the gap", "method": {"name": "ACBN0, starting from the crystal as relaxed in r²SCAN", "program": "Octopus 16.4; Quantum ESPRESSO 7.5", "run_in": "PBEsol+U by ACBN0", "as_run": ["Octopus calculated a U, less its J, for each shell below, from its own orbitals and occupations by ACBN0, self-consistently in PBEsol, without spin or spin–orbit coupling and with no atom moved."], "by_quantity": ["band gap: PBEsol with ACBN0's U's"], "in_general": "ACBN0 gives most anions' p shells and most metals' filled or filling d shells a U, from their Hartree–Fock energy, self-consistently in PBEsol without spin–orbit coupling. Its orbitals aren't orthogonalised, which can change gaps by 1 eV. A magnet starts from its ground state's order, and its orbitals' states aren't searched. On 67 crystals, four magnetic, our tests missed measured gaps by 0.5 eV on average, and by up to 2.4. Octopus calculates the U's and the bands, and Quantum ESPRESSO checks the gap with the same U's. Our own scripts read the gaps from them.", "caveats": ["The real crystal has O and N mixed. This is an ordered model of it."]}, "notes": ["Octopus calculated a U, less its J, for each shell below, from its own orbitals and occupations by ACBN0, self-consistently in PBEsol, without spin or spin–orbit coupling and with no atom moved.", "The band edges were sought on the k-mesh, and at the ground state's own edges and nearest valleys."], "structure": {"cell": {"a": 7.788, "b": 5.559, "c": 5.667}, "sites": [["Ca", "2a", 0, 0.2352, 0], ["Ca", "2b", 0.5, 0.2565, 0.0825], ["Ta", "4c", 0.2543, 0.2645, 0.5469], ["O", "2a", 0, 0.329, 0.5475], ["O", "2b", 0.5, 0.1531, 0.5026], ["O", "4c", 0.2034, 0.0378, 0.2348], ["N", "4c", 0.2953, 0.4643, 0.8154]], "relaxed_in": "r²SCAN", "starting_structure": "a calculated one from the Materials Project"}, "values": {"band_gap_by_ACBN0_in_eV": 1.92, "mean_U_of_the_most_electronegative_anion's_p_shell_by_ACBN0_in_eV": 5.8}, "notes_on_the_results": {"notes": ["Hubbard U: Ta 5d 0.60, N 2p 1.88, O1 2p 6.64, O2 2p 6.57 and O3 2p 4.96 eV. No other shell gets one. A state counts towards a U by its share on that shell, so the U is smaller, often by half, where the shell's band mixes with another.", "Band gap: those U's give 1.92 eV (Quantum ESPRESSO, which checks it, gives 1.91 eV). It is indirect, and the least direct one is 1.98 eV. In plain PBEsol, on the same structure, the gap is 1.69 eV."]}, "run_times": {"this_calculation": ["Octopus, PBEsol ACBN0 self-consistent DFT+U ground state with a second run without U (20 atoms, 32 k-points, 34×34×46 real-space grid): 39 min on 16 vCPUs (Intel Xeon)."]}}